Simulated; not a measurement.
{"formula": "Ca2Bi2Se5", "space_group": "P-3m1", "property": "point defect", "of": {"defect": "Bi on Ca's site"}, "method": {"name": "HSE06 supercell at one k-point, with the atoms held where r²SCAN+rVV10 left them after a search in PBEsol, and corrected for its size", "program": "VASP 6.6.1, with our DFT code for the band gap and the permittivities, and pydefect 0.10.1 for the correction"}, "notes": ["Charges from +3 to +1 were calculated, in a supercell of 63 atoms whose images lie 11.0 Å apart. There, at one mean-value k-point, away from Γ, VASP relaxed ten defect structures with PBEsol, and then, with r²SCAN+rVV10, the best at each charge that the defect held. A relaxation stops, often at its first step in the second functional, once it is predicted to gain under 4 meV more in the first or 8 meV in the second, and that gain is counted. One that runs out of steps may have up to 50 meV left. The size correction (after Kumagai and Oba) uses a static permittivity of 12 to 37 by axis.", "Only the nearest neighbours are listed, so longer bonds may be left out.", "A shallow level's depth isn't the hybrid's own, since the model takes its mass and permittivity from the study in r²SCAN.", "The remaining notes are on the crystal's structure and ground state.", "The ground state's two gaps alone don't show whether spin–orbit coupling has inverted the bands.", "Without spin–orbit coupling, the gap in r²SCAN+rVV10 of a compound of Pb, Bi or Po can be far wider than the real one, as it is in PbTe and Bi₂Te₃.", "With spin–orbit coupling a gap in r²SCAN+rVV10 is usually too narrow, unless the bands are inverted, so it needn't be nearer the real one than the gap without."], "caution": "Some of these results are doubtful; see the notes after them.", "values": {"host_band_gap_eV": 1.44, "stable_charges": [1, 0], "further_charges_may_be_stable": true, "transition_levels": [{"charges": "+1/0", "above_valence_band_eV": 1.44, "below_conduction_band_eV": 0.0, "kind": "shallow donor"}]}, "structure": {"cell": {"a": 4.163, "c": 16.638}, "sites": [["Ca", "2d", "1/3", "2/3", 0.1027], ["Bi", "2c", 0, 0, 0.3227], ["Se", "1a", 0, 0, 0], ["Se", "2d", "1/3", "2/3", 0.4147], ["Se", "2d", "1/3", "2/3", 0.7955]], "relaxed_in": "r²SCAN+rVV10", "starting_structure": "a calculated one, made by putting other elements into a structure from the Materials Project or the Crystallography Open Database and relaxing it with the learned potential PET-OMat"}, "ground_state": {"method": "r²SCAN+rVV10", "program": "our DFT code", "energy_above_hull_meV_per_atom": 15, "magnetic_order": "none"}, "notes_on_the_results": {"notes": ["VASP then ran HSE06 on one of the defect's structures and on the perfect cell, with the atoms held. Those are the states that were stable in r²SCAN or might become so, and the hybrid hasn't tested any other charge. The valence-band top is the perfect cell's highest level, moved by r²SCAN's step from its k-point to the true top, and the gap of 1.4 eV is HSE06's by our DFT code. These values leave out spin–orbit coupling, which narrows the ground state's gap by 0.69 eV.", "As the Fermi level rises through the gap, the defect's charge goes from +1 to 0. (+1/0) is shallow: no supercell had that charge, and a hydrogen-like model with a calculated band mass of 0.28 free-electron masses binds it by under 0.01 eV. No negative state was found to be stable in the gap.", "Counting from the valence-band top, the study from r²SCAN+rVV10's energies, in the same gap, has (+1/0) shallow, under 0.01 eV from the conduction-band bottom by a hydrogen-like model.", "At a charge of +1, it has 6 Se at 2.89 to 3.00 Å, where Ca had 6 Se at 2.94 Å.", "No run was made at a charge of 0, so a deeper state there isn't ruled out. No run was made at a negative charge, since the search stops where PBEsol shows no level of the defect's own for more electrons, so such a state isn't ruled out."], "on_the_method": {"known_error": "This sort of defect wasn't checked systematically, but donors' levels deeper than 0.1 eV were 0.3 eV from measured ones on average, and anion vacancies' 0.5 eV."}}, "run_times": {"this_property": ["Our DFT code, r²SCAN single point, 2 runs (9 atoms): 6 s (36 k-points) and 13 s (225 k-points) on 4 vCPUs (AMD EPYC).", "Our DFT code, r²SCAN single point with band energies, 2 runs (9 atoms, 36 k-points): 7 s (bands at 5 k-points) and 18 s (bands at 59 k-points) on 4 vCPUs (AMD EPYC).", "Our DFT code, HSE06 single point (9 atoms, 98 k-points): 47 s on 16 vCPUs (AMD EPYC).", "Our DFT code, r²SCAN single point with band energies (9 atoms, 98 k-points, bands at 4 k-points): 9 s on 4 vCPUs (AMD EPYC).", "Our DFT code, r²SCAN DFPT Γ-point phonons, permittivity and Born charges with their ground state (9 atoms, 144 k-points, further k-points of its own for the field's response): 55 s on 16 vCPUs (AMD EPYC).", "pydefect, finite-size charge corrections, 16 runs: 2 to 4 s each on 4 vCPUs (AMD EPYC), summing to 43 s.", "Its runs, timed or not, include those on the perfect crystal, and the semilocal search for the defect's structures."]}}